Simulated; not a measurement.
{"formula": "Cr4ZnGeN2", "space_group": "P-6m2", "property": "orbital make-up of the electronic states", "method": {"name": "r²SCAN, with Löwdin's projections of the states", "program": "our DFT code", "known_error": "In our tests on 61 crystals, our DFT code and VASP agreed within 0.05 eV on a centre and 1 point on a share nine times in ten, but another choice of orbitals often changes a share by 10 to 60% of itself, and typically moves a centre by 0.1 eV, or by 0.3 for an early metal's d and 0.7 for a metal's p."}, "notes": ["Our DFT code projects the states on free atoms' orbitals, made orthogonal by Löwdin's method, and our own script averages over energy, so counts and shares are approximate.", "A shell's centre is the mean energy of the middle 80% of its filled states, over all its element's atoms, and its marks are the means around their 10% and 90% points. Its count includes its share of the bonds, so a formally empty shell has one too.", "What a shell has below the lowest energy that is counted, as in the 2s bands of N, O and F, is left out, so its count can be short.", "In our tests against measurement (in arXiv:1505.05245 and arXiv:2007.11150), r²SCAN put the d states of Zn and Cd 1.6 to 3.2 eV too high.", "Energies are from the Fermi level, and states are counted down to −12 eV, or −17 for Zn 3d and Ge 4s. A shell may have gaps between its marks, so its centre is a mean and needn't be a level. Weight in a distant band can pull a mark far out, and the centre too.", "Densities of states are of both spins, and are converged to about 5%, except beside narrow peaks and in dips. Those at the Fermi level are averaged over about 0.1 eV, so beside a steep edge they take in its tail.", "The rest of the states lies in shells that aren't named, such as most elements' outer s, or in no orbital, as between the atoms. Most metals' empty p shells aren't projected on, so their neighbours' counts and shares take in part of that weight.", "The remaining notes are on the crystal's structure and ground state.", "r²SCAN can give a metal moments that are too large, or that the real one lacks, and can choose the wrong order."], "caution": "The crystal's structure or ground state is in some doubt; see the notes after the results.", "structure": {"cell": {"a": 2.901, "c": 12.865}, "sites": [["Cr", "2g", 0, 0, 0.3465], ["Cr", "2h", "1/3", "2/3", 0.1671], ["Zn", "1a", 0, 0, 0], ["Ge", "1d", "1/3", "2/3", 0.5], ["N", "2i", "2/3", "1/3", 0.255]], "relaxed_in": "r²SCAN", "starting_structure": "a calculated one from the Open Quantum Materials Database"}, "values": {"filled_shells": {"Cr 3d": {"electrons_per_atom": 4.8, "centre_eV": -2.61, "lower_mark_eV": -6.2, "upper_mark_eV": -0.7}, "Zn 3d": {"electrons_per_atom": 10.0, "centre_eV": -7.09, "lower_mark_eV": -7.4, "upper_mark_eV": -6.7}, "Ge 4s": {"electrons_per_atom": 1.4, "centre_eV": -9.47, "lower_mark_eV": -12.6, "upper_mark_eV": -4.4}, "Ge 4p": {"electrons_per_atom": 2.8, "centre_eV": -4.28, "lower_mark_eV": -8.7, "upper_mark_eV": -1.3}, "N 2p": {"electrons_per_atom": 4.2, "centre_eV": -5.71, "lower_mark_eV": -7.3, "upper_mark_eV": -2.6}}, "states_at_the_fermi_level_per_eV_per_atom": 0.54, "mean_states_per_eV_per_atom_in_ranges_from_the_fermi_level": {"−1.5 to 0 eV": 0.63, "−0.3 to 0 eV": 0.44, "0 to 0.3 eV": 0.49, "0 to 1.5 eV": 0.44}, "shares_at_the_fermi_level_percent": {"Cr 3d": 75, "Ge 4p": 8, "N 2p": 6, "Ge 4s": 1, "the rest": 9}, "states_at_the_fermi_level_per_eV_per_atom_of_its_element": {"Cr 3d": 0.81, "Zn 3d": 0.009, "Ge 4s": 0.05, "Ge 4p": 0.36, "N 2p": 0.13}}, "ground_state": {"method": "r²SCAN", "program": "our DFT code", "energy_above_hull_meV_per_atom": 102, "magnetic_order": "antiferromagnetic"}, "notes_on_the_results": {"notes": ["Within 1.5 eV of the Fermi level the density of states, per eV and atom and averaged over about 0.1 eV, is highest (0.94) at −1.25 eV. Within 1.5 eV of the Fermi level it is lowest (0.24) at +1.15 eV.", "The remaining notes are on the crystal's structure and ground state.", "In its magnetic order, a distortion strains the crystal by up to 2.3% and shifts atoms by up to 0.10 Å, which is averaged out in the structure that is given."]}, "run_times": {"this_property": ["Our DFT code, r²SCAN single point with density of states (16 atoms, 252 k-points, 1,540-point k-mesh for the density of states, spin-polarised): 2.6 min on 16 vCPUs (Intel Xeon)."]}}